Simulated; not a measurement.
{"formula": "Ba2SnO4", "space_group": "I4/mmm", "property": "point defect", "of": {"defect": "La on Ba's site"}, "method": {"name": "r²SCAN supercell at one k-point, searched from several starting structures in PBEsol, relaxed in VASP, given its energies by single points in our DFT code, corrected for its size, and set against HSE06's band edges", "program": "VASP 6.6.1 for the supercells' structures, with our DFT code for their energies, our DFT code for the band edges and the permittivity, and pydefect 0.10.1 for the correction", "known_error": "Twenty donors' levels were 0.15 eV from measured ones on average, but the seven deeper than 0.1 eV were 0.4 off and the worst 1.4; formation energies were 0.5 eV off for Schottky and Frenkel pairs, nearly all in halides, and a like calculation of neutral oxygen vacancies was 0.8 eV off. All those tests but the oxygen vacancies' had VASP's energies for the supercells, and not our DFT code's. The cells weren't relaxed again in our DFT code, which would usually change the energies only slightly."}, "notes": ["Charges from +1 to −1 were calculated, in a supercell of 63 atoms whose images lie 11.1 Å apart. There, at one k-point, VASP relaxed nine defect structures with PBEsol, and then, with r²SCAN, the best at each charge that the defect held. A relaxation stops, often at its first step in the second functional, once it is predicted to gain under 4 meV more in the first or 8 meV in the second, and that gain is counted. One that runs out of steps may have up to 50 meV left. The size correction (after Kumagai and Oba) uses a static permittivity of 12.9 to 19.6 by axis.", "Where La has a partly filled d or f shell, its levels are less sure, since r²SCAN misplaces such a shell.", "This La has its usual valence at a charge of +1, so at −1 the last electrons may be trapped on the host's atoms beside it. Only the nearest neighbours are listed, so longer bonds may be left out. HSE06 often makes so wide a gap too narrow, by a few tenths of an eV or, in the widest, by over 2 eV, so levels may lie further from one edge or both than is given, and one just inside the true gap may be missed. The edges' error also passes into the formation energies of charged states, and of those with a shallow or localised carrier.", "The remaining notes are on the crystal's structure and ground state.", "The gap in r²SCAN is typically 20 to 30% too narrow, by our tests."], "caution": "Some of these results are doubtful; see the notes after them.", "values": {"host_band_gap_eV": 4.37, "stable_charges": [1], "further_charges_may_be_stable": true, "transition_levels": [], "formation_energy_with_fermi_level_at_valence_band_top_eV": {"+1": -2.48}, "formation_energy_with_fermi_level_in_mid_gap_eV": -0.3, "growth_for_these_energies": {"favours_the_defect": "most", "chemical_potentials_from_elements_at_0_K_eV": {"La": -4.41, "Ba": -2.74}, "in_equilibrium_with": ["elemental Sn", "solid Ba₃Sn₂O₇ from the Materials Project", "solid La₂O₃ from the Materials Project"]}}, "structure": {"cell": {"a": 4.159, "c": 13.311}, "sites": [["Ba", "4e", 0, 0, 0.3538], ["Sn", "2a", 0, 0, 0], ["O", "4c", 0, 0.5, 0], ["O", "4e", 0, 0, 0.1552]], "relaxed_in": "r²SCAN", "starting_structure": "a measured one from the Crystallography Open Database"}, "ground_state": {"method": "r²SCAN", "program": "our DFT code", "energy_above_hull_meV_per_atom": 0, "magnetic_order": "none"}, "notes_on_the_results": {"notes": ["Aligned by the mean electrostatic potential, HSE06's valence-band top lies 0.77 eV below r²SCAN's, and its conduction-band bottom 0.16 eV above r²SCAN's, whose gap is 3.44 eV with the supercell's settings. These values leave out spin–orbit coupling, which hardly changes the ground state's gap. Unless it is said below, a deep level stays put while those edges move, so its depth changes by that edge's shift.", "The formation energies and levels are from single points in our DFT code with r²SCAN, at the same k-point, on the structures that VASP relaxed: the perfect cell's and the defect's at charges of +1 and −1. The elements' energies are our DFT code's too, as the chemical potentials are. The structures, the spins and the orbitals that decide which states count are VASP's. So are r²SCAN's own gap and band edges above.", "At a charge of +1, it has 9 O at 2.52 to 2.75 Å, where Ba had 9 O at 2.64 to 2.94 Å. At a charge of −1, it has 9 O at 2.11 to 2.84 Å, where Ba had 9 O at 2.64 to 2.94 Å, and one O atom has moved 0.8 Å towards the defect's site.", "At a charge of −1, but for the move of the conduction-band bottom to HSE06's, electrons are bound hardly more deeply than in the perfect crystal, if at all, and may lie on the host. So that charge isn't counted. Whether a charge more negative than +1 is stable isn't known, since that turns on an energy that this method can't give.", "These numbers aren't settled, and are only for information. With the Fermi level at the valence-band top, the formation energy came out at 5.96 eV at a charge of −1. Counted from the valence-band top, the runs put the level (+1/−1) at 4.22 eV.", "O₂ is taken as no richer than at 1000 K and 1 bar, and all else is at 0 K. With the Fermi level less than 2.48 eV above the valence-band top its energy is below zero, so it would form until it had pushed the Fermi level back."]}, "run_times": {"this_property": ["Our DFT code, r²SCAN single point, 4 runs: from 4 s (7 atoms, 72 k-points) to 2.2 min (63 atoms, 1 k-point, charged cell) on 4 vCPUs (Intel Xeon), summing to 4.8 min.", "Our DFT code, HSE06 single point with band energies (7 atoms, 75 k-points, bands at 4 k-points): 42 s on 16 vCPUs (Intel Xeon).", "Our DFT code, r²SCAN single point with band energies (7 atoms, 147 k-points, bands at 4 k-points): 4 s on 4 vCPUs (Intel Xeon).", "Our DFT code, r²SCAN DFPT Γ-point phonons, permittivity and Born charges with their ground state (7 atoms, 72 k-points, 72-point k-mesh for the field's response in a reduced basis): 4.4 min on 4 vCPUs (Intel Xeon).", "pydefect, finite-size charge corrections, 10 runs: 2 to 3 s each on 4 vCPUs, summing to 25 s.", "Its runs, timed or not, include those on the perfect crystal, and any on an element, but not those behind its hull of competing phases."]}}